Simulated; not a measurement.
{"formula": "Sc4Mg5Pd2", "space_group": "P2/m", "property": "orbital make-up of the electronic states", "method": {"name": "r²SCAN, with Löwdin's projections of the states", "program": "our DFT code", "known_error": "In our tests on 61 crystals, our DFT code and VASP agreed within 0.05 eV on a centre and 1 point on a share nine times in ten, but another choice of orbitals often changes a share by 10 to 60% of itself, and typically moves a centre by 0.1 eV, or by 0.3 for an early metal's d and 0.7 for a metal's p."}, "notes": ["Our DFT code projects the states on free atoms' orbitals, made orthogonal by Löwdin's method, and our own script averages over energy, so counts and shares are approximate.", "A shell's centre is the mean energy of the middle 80% of its filled states, over all its element's atoms, and its marks are the means around their 10% and 90% points. Its count includes its share of the bonds, so a formally empty shell has one too.", "Energies are from the Fermi level, and states are counted down to −12 eV, or −17 for Sc 3d. A shell may have gaps between its marks, so its centre is a mean and needn't be a level. Weight in a distant band can pull a mark far out, and the centre too.", "Densities of states are of both spins, and are converged to about 5%, except beside narrow peaks and in dips. Those at the Fermi level are averaged over about 0.1 eV, so beside a steep edge they take in its tail.", "The rest of the states lies in shells that aren't named, such as most elements' outer s, or in no orbital, as between the atoms. Most metals' empty p shells aren't projected on, so their neighbours' counts and shares take in part of that weight.", "The d shell of Sc is wide enough to take in part of the neighbours' states, so its weight in the filled states and at the Fermi level can be too high."], "values": {"filled_shells": {"Sc 3d": {"electrons_per_atom": 2.0, "centre_eV": -1.5, "lower_mark_eV": -4.1, "upper_mark_eV": -0.2}, "Pd 4d": {"electrons_per_atom": 9.3, "centre_eV": -3.88, "lower_mark_eV": -4.6, "upper_mark_eV": -2.9}}, "states_at_the_fermi_level_per_eV_per_atom": 0.7, "mean_states_per_eV_per_atom_in_ranges_from_the_fermi_level": {"−1.5 to 0 eV": 0.59, "−0.3 to 0 eV": 0.69, "0 to 0.3 eV": 0.69, "0 to 1.5 eV": 0.82}, "shares_at_the_fermi_level_percent": {"Sc 3d": 60, "Pd 4d": 2, "the rest": 38}, "states_at_the_fermi_level_per_eV_per_atom_of_its_element": {"Sc 3d": 1.15, "Pd 4d": 0.094}}, "structure": {"cell": {"a": 7.718, "b": 3.308, "c": 9.551, "beta": 92.72}, "sites": [["Sc", "2m", 0.2929, 0, 0.5542], ["Sc", "2m", 0.3309, 0, 0.1468], ["Mg", "1b", 0, 0.5, 0], ["Mg", "2n", 0.0463, 0.5, 0.3304], ["Mg", "2n", 0.3179, 0.5, 0.8488], ["Pd", "2n", 0.4292, 0.5, 0.3567]], "relaxed_in": "r²SCAN", "starting_structure": "a calculated one from the Alexandria database"}, "ground_state": {"method": "r²SCAN", "program": "our DFT code", "energy_above_hull_meV_per_atom": 51, "magnetic_order": "none"}, "notes_on_the_results": {"notes": ["Within 1.5 eV of the Fermi level the density of states, per eV and atom and averaged over about 0.1 eV, is highest (1.15) at +1.15 eV. It stays above half of that from −0.62 to +1.33 eV. Within 1.5 eV of the Fermi level it is lowest (0.44) at the lower end of that range."]}, "run_times": {"this_property": ["Our DFT code, r²SCAN single point with density of states (11 atoms, 220 k-points, 1,260-point k-mesh for the density of states): 40 s on 16 vCPUs (AMD EPYC)."]}}